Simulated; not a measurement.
{"formula": "NbV3O8", "space_group": "Cm", "property": "surface energy and band edges", "of": {"face": "(0 1 0)", "termination": "NbV3O8, with NbV3O8 at 1.90 Å beneath it as cut"}, "method": {"name": "r²SCAN+U (U = 1 eV on V) on a slab", "program": "dft"}, "notes": ["The cut breaks 7.8 V–O (1.95 to 2.00 Å) and 2.6 Nb–O (1.97 Å) bonds per nm², for the two new faces together.", "In the slab, the orbitals that have a U started from the crystal's own filling. The free atoms were slightly shaken. The outer ions' other fillings weren't searched, and one may lie lower.", "The slab is bare and stoichiometric. A learned potential (PET-OMat) chose its cut and starting positions, from which r²SCAN+U relaxed it.", "The remaining notes are on the crystal's structure and ground state.", "In our tests on oxides, the gap in r²SCAN with a U missed measured ones by 0.5 eV on average, and was about as often too wide as too narrow.", "r²SCAN+U can choose the wrong magnetic order, or give one to a crystal that really has none."], "caution": "Some of these results are doubtful; see the notes after them.", "values": {"surface_energy_J_per_m2": null, "ionisation_energy_eV": null, "electron_affinity_eV": null}, "structure": {"cell": {"a": 12.191, "b": 3.794, "c": 6.59, "beta": 106.45}, "sites": [["Nb", "2a", 0, 0, 0], ["V", "2a", 0.0998, 0, 0.5808], ["V", "2a", 0.2956, 0, 0.9725], ["V", "2a", 0.3963, 0, 0.5445], ["O", "2a", 0.0635, 0, 0.2816], ["O", "2a", 0.1352, 0, 0.9068], ["O", "2a", 0.2497, 0, 0.6453], ["O", "2a", 0.3332, 0, 0.2889], ["O", "2a", 0.4617, 0, 0.9357], ["O", "2a", 0.5569, 0, 0.5713], ["O", "2a", 0.8342, 0, 0.9837], ["O", "2a", 0.9371, 0, 0.6283]], "relaxed_in": "r²SCAN+U (U = 1 eV on V)", "starting_structure": "a calculated one from the Materials Project", "slab": {"atoms": 144, "thickness_A": 11.4, "surface_cell": {"a": 6.59, "b": 23.39, "gamma": 90.8}}}, "ground_state": {"method": "r²SCAN+U", "program": "dft", "energy_above_hull_meV_per_atom": 30, "magnetic_order": "antiferromagnetic"}, "notes_on_the_results": {"notes": ["The slab, or the cell that it's set against, may not have kept the crystal's state of spins and orbitals. So its figures are unreliable, and none is given as a value."], "on_the_method": {"known_error": "None applies, since it gives no value."}}, "run_times": {"this_property": ["The learned potential PET-OMat, first guess at the structure, which DFT may not use (24 atoms): 17 s on 4 vCPUs (Intel Xeon).", "The learned potential PET-OMat, screening and relaxations of candidate slabs, 7 runs: from 9 s (at most 96 atoms) to 6.7 min (at most 96 atoms, 11 faces) on 16 vCPUs, summing to 25 min.", "r²SCAN+U single point, 21 runs (spin-polarised): from 8 s (24 atoms, 42 k-points) to 24 min (72 atoms, 72 k-points, cell with vacuum) on 16 vCPUs, summing to 93 min.", "r²SCAN+U single point (120 atoms, 48 k-points, spin-polarised, cell with vacuum): 26 min on 32 vCPUs (Intel Xeon).", "r²SCAN+U relaxation in a fixed cell, 5 runs (spin-polarised): from 30 s (24 atoms, 42 k-points, 6 steps) to 16 min (144 atoms, 3 k-points, cell with vacuum, 20 steps) on 16 vCPUs (AMD EPYC), summing to 33 min.", "r²SCAN+U single point, with its SCF unconverged, 2 runs (120 atoms, 6 k-points, spin-polarised, cell with vacuum): 66 min to 2.0 h each on 16 vCPUs.", "r²SCAN+U single point, out of memory (120 atoms, 6 k-points, spin-polarised, cell with vacuum): 8 s on 32 vCPUs (Intel Xeon).", "r²SCAN+U single point with band energies (24 atoms, 24 k-points, bands at 1 k-point, spin-polarised): 9 s on 16 vCPUs (AMD EPYC).", "HSE06 single point with band energies (24 atoms, 24 k-points, bands at 2 k-points, spin-polarised): 45 s on 16 vCPUs (AMD EPYC).", "Together these used 103 vCPU-hours.", "These runs were for 7 cuts of its faces together."]}}